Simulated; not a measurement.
{"formula": "Sr3O2(AsO4)", "space_group": "Cmc2_1", "property": "magnetic ground state among collinear orders", "method": {"name": "r²SCAN", "program": "dft", "known_error": "On insulators without a U in our tests, it told rightly whether a magnet has a net moment or is an antiferromagnet in 124 of 135, missed measured ordered moments by 0.4 μB on average, and gave an order to 9 of 22 that really have none. Its competing phases and elements may have used one too. Put on one zero, their energies agreed within 0.13 meV per atom in nine of ten, but about one magnetic run in fifty ended in another state."}, "notes": ["The moments are spins alone, and a site's is that within a sphere whose radius is about 0.4 of its atom's shortest bond.", "A label such as O4 counts that element's sites, in the structure's order.", "Where the moments lie on non-metals, the gap in r²SCAN can be far narrower than a hybrid functional's."], "caution": "Some of these results are doubtful; see the notes after them.", "structure": {"cell": {"a": 9.915, "b": 12.426, "c": 5.418}, "sites": [["Sr", "4a", 0, 0.1035, 0], ["Sr", "8b", 0.1947, 0.3915, 0.0338], ["As", "4a", 0, 0.3057, 0.5755], ["O", "4a", 0, 0.2945, 0.2637], ["O", "4a", 0, 0.4353, 0.6765], ["O", "8b", 0.1375, 0.2453, 0.7011], ["O", "8b", 0.1619, 0.009, 0.2688]], "relaxed_in": "r²SCAN", "starting_structure": "a calculated one from the Alexandria database"}, "values": {"magnetic_order": "antiferromagnetic", "kind_of_order_is_decided_in_this_method": true, "net_moment_μB_per_formula_unit": 0.0, "site_moments_μB": {"O4": [0.45, -0.45]}, "list_of_orders": [{"order": "parallel spins", "energy_meV_per_magnetic_atom": 0}, {"order": "spins opposed in none of the O4–O4 pairs at 2.74 Å, none at 3.19 Å and half at 6.42 Å", "energy_meV_per_magnetic_atom": 0.1}, {"order": "spins opposed in none of the O4–O4 pairs at 2.74 Å, none at 3.19 Å and all at 6.42 Å", "energy_meV_per_magnetic_atom": 0.1}, {"order": "the ground state's order (spins opposed in half of the O4–O4 pairs at 2.74 Å, none at 3.19 Å and half at 6.42 Å)", "energy_meV_per_magnetic_atom": 3.6}]}, "ground_state": {"method": "r²SCAN", "program": "dft", "energy_above_hull_meV_per_atom": 83}, "notes_on_the_results": {"notes": ["By their coarse meshes of k-points, the list's energies can be several meV off.", "Spins are opposed in half of the O4–O4 pairs at 2.72 Å and in none at 3.21 Å.", "This is the lowest state found from 17 collinear starts. The list's distances and energies, per magnetic atom, are from rougher runs with fewer k-points, on the structure to which parallel spins first relaxed. With the two compared states relaxed and with the full k-points, this state lies 8.4 meV per magnetic atom below parallel spins. The list leaves out further states, from +3.6 up. The atoms that count as magnetic here are 1/3 of the O.", "Parallel spins gain 7.2 meV per magnetic atom by a distortion that changes the crystal's symmetry, to which an opposed order led, and the comparison allows for that.", "In its magnetic order, a distortion strains the crystal by up to 0.4% and shifts atoms by up to 0.08 Å, which is averaged out in the structure that is given."]}}